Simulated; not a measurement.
{"formula": "ScAgGa2", "space_group": "P4/mmm", "property": "plasma frequency and Fermi velocity", "method": {"name": "r²SCAN", "program": "The DFT code and BoltzTraP2 26.3.1", "known_error": "In our tests on 28 metals, its plasma frequencies missed the measured ones by 13% in the median and were mostly too high, most of all in the magnets Fe and FeSn, at 1.7 and 2.6 times the measured."}, "notes": ["BoltzTraP2 interpolated the bands from 270 irreducible k-points. The sums over the Fermi surface are at 300 K, without spin–orbit coupling. The plasma frequency is Drude's, unscreened. All electrons are taken to have one mean free path λ, which isn't calculated. Correlations that make electrons heavier are left out."], "caution": "The crystal's structure or ground state is in some doubt; see the notes after the results.", "structure": {"cell": {"a": 4.153, "c": 4.058}, "sites": [["Sc", "1a", 0, 0, 0], ["Ag", "1c", 0.5, 0.5, 0], ["Ga", "2e", 0, 0.5, 0.5]], "relaxed_in": "r²SCAN", "starting_structure": "a calculated one from the Alexandria database"}, "values": {"plasma_frequency_eV": 6.4, "rms_fermi_velocity_1e5_m_per_s": 7.84, "resistivity_times_mean_free_path_1e-16_ohm_m2": 9.83, "lowest_plasma_frequency_eV": 5.96, "highest_plasma_frequency_eV": 6.61, "resistivity_times_mean_free_path_along_best_axis_1e-16_ohm_m2": 9.2, "resistivity_times_mean_free_path_along_worst_axis_1e-16_ohm_m2": 11.4}, "ground_state": {"method": "r²SCAN", "program": "dft", "energy_above_hull_meV_per_atom": 71, "magnetic_order": "none"}, "notes_on_the_results": {"notes": ["The plasma frequency is 6.61 eV in the ab plane and 5.96 along c, with a root mean square of 6.40. On their own k-mesh, these sums have 0.45 states per eV and atom at the Fermi level.", "The resistivity times λ is 9.20 × 10⁻¹⁶ Ω m² in the ab plane and 11.4 along c, with a harmonic mean of 9.83.", "The remaining notes are on the crystal's structure and ground state.", "Another structure of this formula, one built by analogy with a form of TbAgGa₂, in space group Pnma, lies 65 meV per atom below the crystal."]}, "run_times": {"this_property": ["r²SCAN single point with band energies, 3 runs (4 atoms, 600 k-points): from 8 s (bands at 112 k-points) to 15 s (bands at 270 k-points) on 4 vCPUs (Intel Xeon), summing to 36 s.", "BoltzTraP2, band interpolation and Boltzmann transport, 2 runs (4 atoms, 4 bands): 11 s (112 irreducible k-points) and 11 s (270 irreducible k-points) on 4 vCPUs (AMD EPYC).", "Together these used 3.9 vCPU-minutes."]}}